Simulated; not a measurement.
{"formula": "Fe2Co3Ni4", "space_group": "C2/m", "property": "electric field gradients and quadrupole couplings", "method": {"name": "r²SCAN", "program": "our DFT code", "known_error": "In our tests on 74 crystals, none a known magnet or with a U, 83 quadrupole couplings lay typically 10% from the measured ones, but small ones can be far off, and in four salts with nearly degenerate d orbitals Fe's Mössbauer splittings were mostly 1.6 to 3 times too large."}, "notes": ["The gradients are for atoms at rest. Vzz is the tensor's principal value of largest size. A coupling is the size of eQVzz/h, for the isotope's tabulated quadrupole moment Q (Stone, IAEA, INDC(NDS)-0833, 2021). A site's number counts its element's sites in the structure's order.", "The gradients are those of the magnetic state, whose order, uneven filling of the orbitals or slight distortion can give a site a gradient or an asymmetry that the structure's symmetry forbids. Where it makes a site's atoms differ, the largest is given. An NQR line leaves out the hyperfine field of that order, which would split it.", "The remaining notes are on the crystal's structure and ground state.", "r²SCAN puts the magnetic metals Cr, Fe and Co too low in energy beside many of their compounds, so one that has been made can seem unstable, most of all where that element is among its competing phases.", "r²SCAN can give a metal moments that are too large, or that the real one lacks, and can choose the wrong order."], "caution": "Some of these results are doubtful; see the notes after them.", "structure": {"cell": {"a": 10.877, "b": 3.337, "c": 5.7, "beta": 108.19}, "sites": [["Fe", "4i", 0.4439, 0, 0.6712], ["Co", "2a", 0, 0, 0], ["Co", "4i", 0.1168, 0, 0.6731], ["Ni", "4i", 0.2222, 0, 0.3323], ["Ni", "4i", 0.3327, 0, 0.999]], "relaxed_in": "r²SCAN", "starting_structure": "a calculated one from the Alexandria database"}, "values": {"sites": {"Fe": {"Vzz_1e21_V_per_m2": 0.17, "asymmetry": 1.0}, "Co1": {"Vzz_1e21_V_per_m2": -3.48, "asymmetry": 0.65, "Vzz_axis": "at 69° to its shortest bond (to Fe)", "isotope": "59Co", "quadrupole_coupling_size_MHz": 35.3, "highest_NQR_line_MHz": 7.23}, "Co2": {"Vzz_1e21_V_per_m2": 2.23, "asymmetry": 0.86, "Vzz_axis": "along b", "isotope": "59Co", "quadrupole_coupling_size_MHz": 22.7, "highest_NQR_line_MHz": 4.47}, "Ni1": {"Vzz_1e21_V_per_m2": 0.48, "asymmetry": 0.02, "isotope": "61Ni", "quadrupole_coupling_size_MHz": 1.86, "highest_NQR_line_MHz": 0.932}, "Ni2": {"Vzz_1e21_V_per_m2": 0.75, "asymmetry": 0.53, "isotope": "61Ni", "quadrupole_coupling_size_MHz": 2.92, "highest_NQR_line_MHz": 1.53}}}, "ground_state": {"method": "r²SCAN", "program": "our DFT code", "energy_above_hull_meV_per_atom": 68, "magnetic_order": "ferromagnetic"}, "notes_on_the_results": {"notes": ["By Löwdin's projections, Co1's d orbitals hold 7.78 electrons, and dxy + dx²−y² − (dxz + dyz)/2 − dz² is −0.10, with z along the axis of Vzz; Co2's d orbitals hold 7.76 electrons, and dxy + dx²−y² − (dxz + dyz)/2 − dz² is +0.07, with z along the axis of Vzz. These counts move charge from anions to cations, so they compare only between sites with like neighbours, and to about 0.03 electron. A positive imbalance makes Vzz more positive, but uneven p orbitals, which aren't counted, often outweigh it.", "The gradient at Ni1 and Ni2 is less sure than the known error says. In our repeats of gradients over 0.3 × 10²¹ V/m² that passed our other checks, our DFT code's and VASP's sizes differed by over a quarter at 17 of 48 sites of Ni and 12 of 44 of Ir, against 4% of all others.", "At Fe, Ni1 and Ni2, a coarser mesh of k-points may change the gradient by up to a quarter, or by 0.04 × 10²¹ V/m² where it is small.", "Where the asymmetry is near 1, Vzz's sign and axis say little."]}, "run_times": {"this_property": ["Our DFT code, r²SCAN single point with electric field gradients, 2 runs (9 atoms, spin-polarised): 1.7 min (1,980 k-points) and 3.7 min (4,500 k-points) on 16 vCPUs (AMD EPYC).", "Our DFT code, r²SCAN single point (9 atoms, 972 k-points, spin-polarised): 75 s on 16 vCPUs (AMD EPYC).", "Together these used 1.8 vCPU-hours."]}}